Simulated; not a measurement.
{"formula": "Hf2RhPt5", "space_group": "Pbam", "property": "relaxed structure and formation energy", "method": {"name": "r²SCAN", "program": "our DFT code", "known_error": "On alloys and other crystals with few anions or none in our tests, it missed measured formation enthalpies by 0.05 eV per atom and volumes by 1.5% on average. Its competing phases and elements may have used any of our builds. Put on one zero, their energies agreed within 0.13 meV per atom in nine of ten, but about one magnetic run in fifty ended in another state."}, "notes": ["A learned potential took the relaxation's first steps, and DFT finished it. No distortion of lower symmetry was looked for, except any that an order of spins or orbitals brings, so the crystal may be unstable against one.", "The values with spin–orbit coupling rest on a further run, with no atom moved. All the others leave it out. In our tests on six compounds, our DFT code and VASP differed by 0.01 eV per atom on average in the coupling's effect on the formation energy.", "The hull is built from a list of measured and predicted phases of these elements, in the same method. Most of those were relaxed by a learned potential and then loosely by DFT, which in a few left the potential's cell as it was.", "In our tests the cohesive energies of 22 transition metals missed by 0.4 eV per atom on average, and a compound carries its elements' errors in proportion.", "The states at the Fermi level are averaged over about 0.1 eV.", "A label such as Pt1 counts that element's sites, in the structure's order.", "The formation energy is relative to hcp Hf, fcc Rh and fcc Pt.", "Our list of phases has no other structure of this formula, so none was compared."], "values": {"formation_energy_eV_per_atom": -1.122, "energy_above_hull_meV_per_atom": 0, "cohesive_energy_eV_per_atom": 6.94, "band_gap_eV": 0.0, "states_at_fermi_level_per_eV_per_atom": 0.44, "unenhanced_sommerfeld_coefficient_mJ_per_K2_per_mol_of_atoms": 1.04, "density_g_per_cm3": 18.79, "volume_Å3_per_atom": 15.86, "magnetic_order": "none", "formation_energy_with_spin_orbit_eV_per_atom": -1.101, "band_gap_with_spin_orbit_eV": 0.0, "states_at_fermi_level_with_spin_orbit_per_eV_per_atom": 0.46, "dimensions_of_bonding": 3, "is_polar": false, "nearest_neighbours_Å": {"Hf–Rh": 2.78, "Hf–Pt": 2.79, "Pt–Pt": 2.81}, "neighbours": {"Hf": "2 Rh at 2.78 Å and 10 Pt at 2.79 to 2.87 Å [cuboctahedron]", "Rh": "4 Hf at 2.78 Å and 8 Pt (4 at 2.82 and 4 at 2.83 Å) [cuboctahedron]", "Pt1": "6 Pt (4 at 2.81 and 2 at 2.83 Å), 4 Hf at 2.82 Å and 2 Rh at 2.83 Å [cuboctahedron]", "Pt2": "4 Hf (2 at 2.79, 1 at 2.86 and 1 at 2.87 Å), 6 Pt (4 at 2.81 and 2 at 2.83 Å) and 2 Rh at 2.82 Å [cuboctahedron]", "Pt3": "7 Pt (2 at 2.81 and 5 at 2.83 Å), 4 Hf (2 at 2.82 and 2 at 2.84 Å) and 1 Rh at 2.83 Å [cuboctahedron]"}, "shortest_distances_of_other_pairs_Å": {"Hf–Hf": 3.89, "Rh–Rh": 3.97}, "lowest_mixture_of_other_formulas": [{"formula": "HfPt3", "space_group": "P6_3/mmc", "share_of_atoms": 0.5, "formation_energy_eV_per_atom": -1.15, "structure_is_from": "the Materials Project"}, {"formula": "HfRhPt2", "space_group": "P4/mmm", "share_of_atoms": 0.5, "formation_energy_eV_per_atom": -1.076, "structure_is_from": "OQMD"}], "energy_above_that_mixture_meV_per_atom": -9}, "structure": {"cell": {"a": 5.654, "b": 11.315, "c": 3.967}, "sites": [["Hf", "4g", 0.2419, 0.1221, 0], ["Rh", "2b", 0, 0, 0.5], ["Pt", "2d", 0, 0.5, 0.5], ["Pt", "4g", 0.2482, 0.3753, 0], ["Pt", "4h", 0.0053, 0.7501, 0.5]], "relaxed_in": "r²SCAN", "before_relaxation": {"source": "a calculated one from the Alexandria database", "space_group": "Pbam", "cell": {"a": 5.69, "b": 11.39, "c": 3.991}, "sites": [["Hf", "4g", 0.242, 0.1222, 0], ["Rh", "2b", 0, 0, 0.5], ["Pt", "2d", 0, 0.5, 0.5], ["Pt", "4g", 0.2482, 0.3753, 0], ["Pt", "4h", 0.0053, 0.7502, 0.5]]}}, "notes_on_the_results": {"notes": ["The relaxed crystal is itself among the listed phases, one from Alexandria.", "No lower state came from starting with parallel or opposed spins."]}, "run_times": {"relaxation_and_ground_state": ["The learned potential PET-MAD, first guess at the structure, which DFT may not use (16 atoms): 13 s on 4 vCPUs (AMD EPYC).", "Our DFT code, r²SCAN single point, 5 runs (16 atoms): from 28 s (32 k-points, spin-polarised) to 41 s (192 k-points, light settings) on 4 vCPUs (Intel Xeon), summing to 2.7 min.", "Our DFT code, r²SCAN single point, 9 runs: from 8 s (16 atoms, 140 k-points, spin-polarised, light settings) to 37 s (32 atoms, 96 k-points, spin-polarised, light settings) on 16 vCPUs, summing to 3.3 min.", "Our DFT code, r²SCAN relaxation (16 atoms, 160 k-points, 4 steps): 12 s on 16 vCPUs (AMD EPYC).", "Our DFT code, r²SCAN single point with band energies (16 atoms, 180 k-points, bands at 179 k-points): 15 s on 16 vCPUs (AMD EPYC).", "Our DFT code, r²SCAN single point with density of states (16 atoms, 72 k-points, 576-point k-mesh for the density of states): 12 s on 16 vCPUs (AMD EPYC).", "Our DFT code, r²SCAN+SOC single point with density of states (16 atoms, 72 k-points, 576-point k-mesh for the density of states): 39 s on 16 vCPUs (AMD EPYC).", "Together these used 85 vCPU-minutes."]}}